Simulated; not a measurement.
{"material": "amorphous SiO₂/largely crystalline HfO₂ with an oxide layer of 75% Na and 25% Ta", "family": "dipole layers between amorphous silica and largely crystalline hafnia", "design": {"dopant": "Na", "codopant": "Ta", "share": 25}, "added_cations_1e14_per_cm2": {"Na": 5.44, "Ta": 1.81}, "method": "Learned potentials made this structure. NEP89 quenched the two films, and PET-MAD relaxed them, and then, with every mass set to 25 u, melted the middle of the stack at 5000 K, held it at 3200 K for 4.5 ps, cooled it to 1400 K in 9 ps and then to 100 K, and relaxed it. r²SCAN at 500 eV (PAW, Γ point, dipole correction) then relaxed it for up to 12 steps, towards 0.12 eV/Å. Atoms tagged 0 stayed where the potentials put them, and those tagged 2 moved as one body. The undoped stacks' and crystalline oxides' values were calculated beforehand in the DFT code, with the same PAW files. A threshold shift is the vacuum step of a blank, which is the same stack with a layer of HfO₂, less this stack's.", "check_against_measurements": "This method missed its check: for six elements, differences between mean shifts were 0.32 V off, where 0.25 was allowed and predicting no change gives 0.44. That supports a large change's direction, and not its size. The other quantities are unchecked. No measured shift was compared for Na.", "limits": "There is no silicon channel, gate metal or fixed charge, and the layer was put at the interface by hand. The potentials have no explicit long-range electrostatics. PET-MAD's energies favour large dipoles more than r²SCAN's do, so it probably exaggerates differences between layers. The slab's free faces can set its gap. The melt's height is fixed by an assumed volume for each oxide, which the added thickness mostly repeats.", "note": "This is one small glass. Its step scatters from glass to glass by 0.6 to 1.2 V, depending on the layer, so only the mean of many is a prediction. A state's shares are as the DFT code divides it among the atoms, and another division would give other shares.", "zero_of_the_shifts": "The blank only adds HfO₂ to HfO₂, which should shift nothing, yet its vacuum step lies 0.26 ± 0.05 V from that of the stack with no layer, for an unknown cause. So the zero of these shifts is unsure by about that much, and those from the blank were mostly more negative than the measured ones.", "threshold_shift_of_all_cells_V": {"mean": -1.334, "standard_error": 0.088, "cells": 127, "mean_from_the_stack_with_no_layer": -1.066}, "r2SCAN": {"vacuum_step_hafnia_less_silica_eV": 0.918, "slab_gap_eV": 3.199, "highest_filled_state_shares": {"O": 0.95, "Si": 0.0, "Hf": 0.05, "Na": 0.0, "Ta": 0.0}, "lowest_empty_state_shares": {"O": 0.67, "Si": 0.26, "Hf": 0.0, "Na": 0.07, "Ta": 0.0}, "threshold_shift_V": -2.545, "largest_force_left_eV_per_angstrom": 0.093, "dopants": {"Na": {"effective_coordination_number": 3.45, "oxygen_bond_angstrom": 2.332, "share_of_its_oxygens_on_Si": 0.75, "share_of_its_oxygens_on_Hf": 0.38}, "Ta": {"effective_coordination_number": 5.08, "oxygen_bond_angstrom": 1.946, "share_of_its_oxygens_on_Si": 0.18, "share_of_its_oxygens_on_Hf": 0.73}}, "Si_O_Si_bridges": 43, "oxygens_on_one_Si": 10, "O_O_bonds": 0}, "structure_from_the_learned_potentials": {"cell_angstrom": [10.5, 10.5, 28.0], "elements": "O O O Si O Si Si Si O O O O O O Si O Si Si O O O O O O Si O Si O O Si Si Si O Si O O O Si Si O O O O O O O O Si O O O Si O Si O O O O O O Si O Si O Si O Si O Si O Si O O O O O O O Hf O O O O O O Hf Hf Hf O Hf O Hf O O Hf O O O O O O O O O O Hf O O Hf O O O O Hf O Hf Hf O O O O Hf O Hf O O Hf O O O Hf Hf O O Hf Hf Hf Hf O Hf Hf O O Hf Na Na O Na Ta O O O Na Na Ta O O Na O O", "tags": "1010001111111110011110001100010101011111001110111010111000000010011100001121121121221222111112221212112112221122111122222121122111112122222122211111111111111111", "positions_angstrom": [[6.374, 5.681, 10.59], [4.009, 0.845, 5.616], [10.281, 3.907, 12.21], [4.506, 9.771, 5.731], [3.148, 3.468, 6.083], [2.521, 4.906, 6.68], [3.157, 4.971, 9.669], [9.164, 2.942, 9.168], [3.902, 1.278, 12.849], [9.921, 5.968, 13.6], [5.912, 2.727, 14.014], [10.116, 9.988, 11.706], [1.747, 4.597, 10.4], [7.797, 5.214, 16.847], [4.47, 1.987, 14.236], [4.399, 2.02, 7.976], [7.486, 9.611, 5.922], [4.346, 2.146, 9.582], [1.698, 2.254, 11.88], [3.307, 1.115, 10.232], [7.837, 8.623, 12.099], [7.993, 0.663, 5.781], [10.472, 0.589, 6.166], [8.596, 8.468, 5.508], [6.341, 0.432, 10.654], [3.808, 6.295, 10.271], [9.773, 7.464, 6.064], [3.448, 8.718, 5.02], [9.188, 4.302, 8.193], [2.753, 1.039, 11.767], [3.411, 1.947, 6.679], [6.22, 8.792, 12.485], [0.634, 7.739, 5.174], [0.856, 3.384, 11.097], [2.069, 1.305, 7.337], [2.188, 10.025, 11.948], [9.887, 7.862, 15.345], [8.701, 9.534, 11.091], [0.366, 7.132, 14.247], [8.119, 3.292, 10.28], [2.666, 6.396, 5.972], [0.243, 10.16, 8.561], [8.922, 8.631, 9.756], [4.119, 3.69, 10.025], [1.734, 6.597, 14.862], [9.349, 5.873, 5.991], [5.78, 9.955, 9.538], [0.934, 9.028, 11.696], [0.911, 8.258, 10.22], [8.902, 1.745, 8.059], [5.797, 1.901, 10.278], [9.834, 4.478, 6.705], [5.367, 8.004, 11.352], [9.92, 4.351, 13.795], [0.135, 2.692, 9.826], [1.863, 9.152, 6.86], [10.144, 7.732, 7.641], [6.03, 9.548, 5.15], [9.42, 3.087, 5.9], [0.948, 4.583, 6.854], [9.185, 1.55, 6.459], [3.348, 5.159, 8.037], [5.366, 6.841, 10.237], [7.209, 9.273, 7.485], [2.166, 7.961, 5.746], [7.966, 0.44, 10.718], [10.357, 8.642, 8.989], [8.382, 3.897, 14.104], [1.078, 0.036, 7.221], [4.611, 9.432, 7.329], [5.838, 8.989, 8.283], [5.655, 7.423, 8.672], [3.402, 2.307, 17.399], [0.421, 3.846, 14.922], [1.692, 4.348, 22.928], [0.807, 8.049, 12.951], [8.409, 0.882, 19.021], [4.13, 0.839, 22.978], [10.054, 1.069, 17.506], [0.329, 4.673, 19.381], [1.727, 2.601, 20.971], [8.954, 9.695, 17.244], [1.69, 0.848, 22.924], [6.943, 7.842, 22.929], [0.623, 0.53, 19.122], [5.568, 4.342, 21.455], [0.32, 4.344, 21.452], [8.236, 6.091, 22.552], [2.676, 4.879, 16.741], [9.665, 4.388, 17.726], [6.108, 9.562, 17.252], [4.636, 8.051, 17.76], [3.267, 2.984, 14.645], [4.133, 4.341, 22.979], [5.568, 0.84, 21.456], [9.381, 0.844, 22.98], [3.207, 4.588, 19.249], [1.729, 9.592, 20.97], [8.313, 4.325, 19.19], [9.384, 4.343, 22.978], [8.333, 7.6, 18.398], [2.991, 7.597, 18.801], [9.699, 2.596, 21.162], [5.175, 4.739, 15.751], [5.843, 4.171, 19.302], [8.234, 9.591, 22.554], [9.704, 9.596, 21.165], [4.451, 2.591, 21.165], [7.424, 9.571, 18.8], [8.54, 2.641, 17.046], [6.978, 6.093, 20.969], [9.702, 6.093, 21.159], [0.167, 6.14, 17.285], [1.788, 2.782, 16.033], [5.993, 7.969, 19.348], [6.963, 3.78, 15.652], [8.233, 2.593, 22.555], [4.453, 9.59, 21.162], [6.979, 9.587, 20.971], [6.943, 4.345, 22.925], [1.692, 7.842, 22.922], [7.261, 2.544, 18.889], [1.729, 6.09, 20.966], [1.863, 9.431, 18.895], [5.929, 8.505, 13.972], [4.453, 6.09, 21.162], [0.317, 0.846, 21.455], [4.637, 0.778, 15.323], [5.837, 0.899, 19.2], [5.282, 6.126, 17.832], [4.81, 0.866, 17.342], [1.828, 5.851, 18.834], [9.384, 7.841, 22.975], [0.512, 2.922, 17.627], [0.32, 7.842, 21.45], [5.571, 7.84, 21.455], [2.984, 6.09, 22.551], [2.983, 2.592, 22.553], [4.133, 7.84, 22.979], [7.022, 5.985, 18.81], [2.984, 9.589, 22.553], [6.976, 2.591, 20.972], [6.94, 0.841, 22.925], [4.383, 4.137, 17.77], [8.514, 5.534, 11.182], [5.216, 4.461, 12.247], [5.928, 10.39, 12.102], [7.514, 8.759, 15.431], [10.053, 7.989, 17.328], [0.438, 7.893, 19.251], [1.038, 9.082, 17.103], [3.959, 5.762, 13.436], [7.839, 2.437, 12.369], [6.582, 4.239, 8.961], [3.557, 5.89, 15.154], [3.588, 9.932, 17.978], [4.096, 7.554, 15.876], [3.846, 9.277, 14.387], [0.822, 1.071, 15.948], [6.009, 2.656, 17.173]]}, "structure_after_r2SCAN": {"cell_angstrom": [10.5, 10.5, 28.0], "elements": "O O O Si O Si Si Si O O O O O O Si O Si Si O O O O O O Si O Si O O Si Si Si O Si O O O Si Si O O O O O O O O Si O O O Si O Si O O O O O O Si O Si O Si O Si O Si O Si O O O O O O O Hf O O O O O O Hf Hf Hf O Hf O Hf O O Hf O O O O O O O O O O Hf O O Hf O O O O Hf O Hf Hf O O O O Hf O Hf O O Hf O O O Hf Hf O O Hf Hf Hf Hf O Hf Hf O O Hf Na Na O Na Ta O O O Na Na Ta O O Na O O", "tags": "1010001111111110011110001100010101011111001110111010111000000010011100001121121121221222111112221212112112221122111122222121122111112122222122211111111111111111", "positions_angstrom": [[6.406, 5.67, 10.567], [4.009, 0.845, 5.616], [10.329, 3.902, 12.141], [4.506, 9.771, 5.731], [3.148, 3.468, 6.083], [2.521, 4.906, 6.68], [3.2, 4.977, 9.673], [9.177, 2.939, 9.166], [3.968, 1.298, 12.675], [9.91, 5.984, 13.45], [5.955, 2.726, 13.839], [10.18, 10.016, 11.6], [1.792, 4.573, 10.374], [7.845, 5.235, 16.642], [4.512, 2.0, 14.073], [4.399, 2.02, 7.976], [7.486, 9.611, 5.922], [4.368, 2.154, 9.575], [1.678, 2.199, 11.829], [3.276, 1.133, 10.135], [7.918, 8.661, 12.114], [7.993, 0.663, 5.781], [10.472, 0.589, 6.166], [8.596, 8.468, 5.508], [6.36, 0.422, 10.643], [3.833, 6.313, 10.257], [9.773, 7.464, 6.064], [3.448, 8.718, 5.02], [9.188, 4.302, 8.193], [2.764, 1.025, 11.678], [3.411, 1.947, 6.679], [6.293, 8.786, 12.474], [0.634, 7.739, 5.174], [0.889, 3.363, 11.048], [2.069, 1.305, 7.337], [2.25, 9.998, 11.856], [9.922, 7.885, 15.189], [8.742, 9.551, 11.061], [0.381, 7.121, 14.118], [8.14, 3.275, 10.284], [2.666, 6.396, 5.972], [0.243, 10.16, 8.561], [8.93, 8.619, 9.741], [4.177, 3.704, 10.003], [1.744, 6.538, 14.685], [9.349, 5.873, 5.991], [5.768, 9.966, 9.526], [0.978, 9.027, 11.612], [0.95, 8.235, 10.149], [8.902, 1.745, 8.059], [5.807, 1.889, 10.276], [9.834, 4.478, 6.705], [5.452, 8.017, 11.32], [9.936, 4.374, 13.697], [0.168, 2.697, 9.763], [1.863, 9.152, 6.86], [10.144, 7.732, 7.641], [6.03, 9.548, 5.15], [9.42, 3.087, 5.9], [0.948, 4.583, 6.854], [9.185, 1.55, 6.459], [3.348, 5.159, 8.037], [5.397, 6.834, 10.236], [7.209, 9.273, 7.485], [2.166, 7.961, 5.746], [7.986, 0.434, 10.656], [10.36, 8.638, 8.979], [8.394, 3.912, 13.923], [1.078, 0.036, 7.221], [4.611, 9.432, 7.329], [5.838, 8.989, 8.283], [5.655, 7.423, 8.672], [3.454, 2.307, 17.193], [0.392, 3.91, 14.875], [1.765, 4.353, 22.708], [0.822, 8.052, 12.845], [8.486, 0.901, 18.802], [4.204, 0.844, 22.758], [10.122, 1.031, 17.297], [0.408, 4.676, 19.142], [1.8, 2.606, 20.751], [8.964, 9.702, 17.032], [1.764, 0.853, 22.704], [7.017, 7.847, 22.709], [0.687, 0.538, 18.916], [5.642, 4.347, 21.235], [0.394, 4.349, 21.232], [8.31, 6.096, 22.332], [2.713, 4.873, 16.556], [9.754, 4.386, 17.499], [6.148, 9.574, 17.026], [4.692, 8.056, 17.539], [3.294, 2.993, 14.45], [4.207, 4.346, 22.759], [5.642, 0.845, 21.236], [9.455, 0.849, 22.76], [3.279, 4.611, 19.054], [1.802, 9.597, 20.75], [8.388, 4.331, 18.955], [9.458, 4.348, 22.758], [8.392, 7.623, 18.225], [3.048, 7.615, 18.572], [9.773, 2.6, 20.942], [5.211, 4.736, 15.552], [5.916, 4.182, 19.081], [8.308, 9.596, 22.334], [9.778, 9.601, 20.945], [4.525, 2.596, 20.945], [7.453, 9.607, 18.596], [8.583, 2.651, 16.797], [7.052, 6.098, 20.749], [9.776, 6.098, 20.939], [0.214, 6.159, 17.07], [1.839, 2.778, 15.886], [6.044, 7.983, 19.12], [7.022, 3.79, 15.502], [8.307, 2.598, 22.335], [4.527, 9.595, 20.942], [7.053, 9.592, 20.751], [7.016, 4.35, 22.705], [1.766, 7.846, 22.702], [7.345, 2.557, 18.688], [1.803, 6.094, 20.746], [1.93, 9.443, 18.692], [5.989, 8.458, 13.946], [4.527, 6.095, 20.942], [0.391, 0.851, 21.235], [4.684, 0.78, 15.131], [5.92, 0.881, 18.981], [5.343, 6.134, 17.62], [4.873, 0.864, 17.151], [1.898, 5.866, 18.627], [9.458, 7.846, 22.755], [0.556, 2.876, 17.46], [0.394, 7.847, 21.23], [5.645, 7.845, 21.235], [3.058, 6.095, 22.331], [3.057, 2.597, 22.334], [4.207, 7.845, 22.759], [7.081, 5.994, 18.599], [3.058, 9.594, 22.333], [7.05, 2.596, 20.752], [7.014, 0.846, 22.705], [4.439, 4.144, 17.588], [8.502, 5.503, 11.304], [5.321, 4.418, 12.232], [5.995, 10.383, 12.103], [7.652, 8.835, 15.279], [10.09, 8.0, 17.182], [0.503, 7.895, 19.035], [1.025, 9.182, 16.926], [3.975, 5.771, 13.238], [7.855, 2.359, 12.351], [6.616, 4.233, 8.966], [3.586, 5.874, 14.967], [3.637, 9.946, 17.763], [4.084, 7.541, 15.683], [3.889, 9.287, 14.262], [0.858, 1.099, 15.69], [6.058, 2.658, 16.986]]}, "run_times": ["melt and quench of 2 cells with the learned potential PET-MAD, 64 runs (160 atoms): 1,994 to 6,026 s each on 4 vCPUs (AMD EPYC, Intel Xeon).", "r²SCAN relaxation, 127 runs (160 atoms): 106 to 1,113 s each on 16 vCPUs (AMD EPYC, Intel Xeon).", "HSE06 single point, 4 runs (160 atoms): 590 to 739 s each on 16 vCPUs (AMD EPYC, Intel Xeon)."]}